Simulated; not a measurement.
{"formula": "Mg4Ag2Zn", "space_group": "R-3m", "property": "optical response and colour of a metal", "method": {"name": "r²SCAN", "program": "dft", "known_error": "In our tests on 21 metals, its reflectance near 633 nm missed the measured one by 4 percentage points in the median, but by 19 to 28 in copper, TiN and AuAl₂, and in an earlier test by 38 in VN."}, "notes": ["The spectrum is that of independent particles, without local fields or spin–orbit coupling. The free electrons' damping isn't calculated, but taken as 0.1 eV. The transitions between bands are smeared by 0.1 eV, and their lifetimes, which would smooth peaks and dips, are left out.", "A reflectance is a flat surface's at normal incidence, and the colour is that of its mirror reflection in daylight. They and ε are means over polarisations. The film is free-standing and has that mean ε, and the sunlight is AM1.5G. The sphere is far smaller than the wavelength, and a value for a range is a mean over photon energy. The dip is the lowest clear local minimum from 390 to 750 nm, and its place is only rough.", "r²SCAN puts the filled d bands of Ag too high, so any transitions from them begin too low, in a true metal by some tenths of an eV.", "The lowest plasmon is taken as the first energy at which ε₁ rises through zero with an ε₂ under 2, or under 5 if that zero is sharp. The strongest peak of energy loss can lie far higher. Over 8 eV ε₁ often grazes zero, so the plasmon can be many eV wide, and another zero could have counted. Its energy hasn't been tested against measurement."], "structure": {"cell": {"a": 4.619, "c": 22.3}, "sites": [["Mg", "6c", 0, 0, 0.1283], ["Mg", "6c", 0, 0, 0.38], ["Ag", "6c", 0, 0, 0.2538], ["Zn", "3a", 0, 0, 0]], "relaxed_in": "r²SCAN", "starting_structure": "a calculated one from the Alexandria database"}, "values": {"unscreened_plasma_energy_of_free_electrons_eV": 6.74, "least_unscreened_plasma_energy_over_polarisations_eV": 6.32, "polarisation_of_plasmon_and_onset": "none, as they are those of the mean ε", "lowest_plasmon_eV": 9.61, "interband_onset_eV": null, "reflectance_percent": {"450 nm": 83, "550 nm": 82, "633 nm": 74, "650 nm": 72}, "permittivity_at_633_nm": {"ε1": -19, "ε2": 28}, "dip_in_reflectance": {"wavelength_nm": 690, "reflectance_percent": 69}, "interband_ε2": {"0.5 eV": 92, "0.75 eV": 56, "1 eV": 31, "1.25 eV": 25, "1.5 eV": 23, "2 eV": 27, "3 eV": 4.4, "5 eV": 1.5}, "plasmonic_quality_−ε1/ε2_at_633_nm": 0.66, "colour_CIELAB": {"L*": 92, "a*": -3, "b*": -1, "C*": 4}, "sunlight_absorbed_by_an_opaque_piece_percent": 20, "daylight_through_a_10_nm_film_percent": 18, "width_of_hyperbolic_range_eV": 0.0, "absorption_of_a_small_sphere_in_water_um2_per_um3": {"400 to 700 nm": 11, "700 to 1350 nm": 3.4}, "mean_interband_ε2_from_800_to_2500_nm": 41}, "ground_state": {"method": "r²SCAN", "program": "dft", "energy_above_hull_meV_per_atom": 65, "magnetic_order": "none"}, "notes_on_the_results": {"notes": ["The free electrons' plasma energy is 6.74 eV (6.9 across c and 6.3 along c). With the transitions between bands, the lowest plasmon lies at 9.61 eV, where the mean ε₁ rises through zero and ε₂, with the free electrons' part, is 0.72.", "The mean ε₂ of the transitions between bands is already over 1 at 0.3 eV, the lowest energy that is looked at, so no onset is given. A clear window, in which it stays under 1 just above the plasmon, is looked for only where the plasmon lies under 5 eV.", "At 633 nm, by axis, ε is −15 + 33i across c and −25 + 18i along c. Depending on the polarisation, it reflects 70% across c and 81% along c, a contrast of 10 points by the unrounded values.", "Between 0.5 and 5 eV, a small sphere of it in water absorbs with its most prominent peak at 1.76 eV, where its cross-section for each volume is 6.5 μm² per μm³ and ε is −8.8 + 23i for the polarisation that absorbs most. By 5 eV that cross-section has risen further, to 355. The sphere's plasmon needs ε₁ near −3.5 and a small ε₂."]}, "run_times": {"this_property": ["r²SCAN single point with independent-particle optics (7 atoms, 500 k-points, 88 bands, k·p interpolation between the k-points): 54 s on 4 vCPUs (Intel Xeon)."]}}